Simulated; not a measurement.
{"formula": "Ag3Ga(PO4)2", "space_group": "C2/m", "property": "electric field gradients and quadrupole couplings", "method": {"name": "r²SCAN", "program": "dft", "known_error": "In our tests on 74 crystals, 83 quadrupole couplings of various elements lay typically 10% from the measured ones, and within 25% four times in five, though small ones can be far off."}, "notes": ["The gradients are for atoms at rest. Vzz is the tensor's principal value of largest size. A coupling is the size of eQVzz/h, for the isotope's tabulated quadrupole moment Q (Stone, IAEA, INDC(NDS)-0833, 2021). A site's number counts its element's sites in the structure's order.", "The remaining notes are on the crystal's structure and ground state.", "r²SCAN puts Cu's and Ag's filled d levels too high, so such a compound's gap is typically 0.8 to 1.5 eV too narrow, and can close."], "caution": "Some of these results are doubtful; see the notes after them.", "structure": {"cell": {"a": 8.454, "b": 5.277, "c": 7.443, "beta": 95.47}, "sites": [["Ag", "2a", 0, 0, 0], ["Ag", "4i", 0.3493, 0, 0.8403], ["Ga", "2c", 0, 0, 0.5], ["P", "4i", 0.3351, 0, 0.3042], ["O", "4i", 0.2215, 0, 0.4496], ["O", "4i", 0.2455, 0, 0.1132], ["O", "8j", 0.055, 0.2632, 0.6851]], "relaxed_in": "r²SCAN", "starting_structure": "a calculated one, made by putting other elements into a structure from the Materials Project or the Crystallography Open Database and relaxing it with the learned potential PET-OMat"}, "values": {"sites": {"Ag1": {"Vzz_1e21_V_per_m2": -14.8, "asymmetry": 0.71}, "Ag2": {"Vzz_1e21_V_per_m2": 9.21, "asymmetry": 0.99}, "Ga": {"Vzz_1e21_V_per_m2": 1.83, "asymmetry": 0.42, "Vzz_axis": "along c", "isotope": "69Ga", "quadrupole_coupling_size_MHz": 7.55, "highest_NQR_line_MHz": 3.89}, "P": {"Vzz_1e21_V_per_m2": -0.87, "asymmetry": 0.15}, "O1": {"Vzz_1e21_V_per_m2": 11.2, "asymmetry": 0.38, "isotope": "17O", "quadrupole_coupling_size_MHz": 6.92, "highest_NQR_line_MHz": 2.02}, "O2": {"Vzz_1e21_V_per_m2": 9.14, "asymmetry": 0.45, "isotope": "17O", "quadrupole_coupling_size_MHz": 5.66, "highest_NQR_line_MHz": 1.64}, "O3": {"Vzz_1e21_V_per_m2": 9.48, "asymmetry": 0.48, "isotope": "17O", "quadrupole_coupling_size_MHz": 5.87, "highest_NQR_line_MHz": 1.69}}}, "ground_state": {"method": "r²SCAN", "program": "dft", "energy_above_hull_meV_per_atom": 14, "magnetic_order": "none"}, "notes_on_the_results": {"notes": ["By Löwdin's projections, Ga's p orbital along the axis of Vzz holds 0.43 electrons, and the two across it 0.43 each on average. These counts move charge from anions to cations, so they compare only between sites with like neighbours, and to about 0.03 electron. In our tests an imbalance of under 0.2 electron followed the gradient poorly.", "Where the asymmetry is near 1, Vzz's sign and axis say little."]}, "run_times": {"this_property": ["r²SCAN single point with electric field gradients (14 atoms, 240 k-points): 21 s on 4 vCPUs (AMD EPYC).", "r²SCAN single point (14 atoms, 240 k-points): 31 s on 4 vCPUs (AMD EPYC).", "Together these used 3.5 vCPU-minutes."]}}